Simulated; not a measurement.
{"formula": "Hf4ZnGaC2", "space_group": "P-6m2", "property": "optical response and colour of a metal", "method": {"name": "r²SCAN", "program": "dft", "known_error": "In our tests on 21 metals, its reflectance near 633 nm missed the measured one by 4 percentage points in the median, but by 19 to 28 in copper, TiN and AuAl₂, and in an earlier test by 38 in VN."}, "notes": ["The spectrum is that of independent particles, without local fields or spin–orbit coupling. The free electrons' damping isn't calculated, but taken as 0.1 eV. The transitions between bands are smeared by 0.1 eV, and their lifetimes, which would smooth peaks and dips, are left out.", "A reflectance is a flat surface's at normal incidence, and the colour is that of its mirror reflection in daylight. They and ε are means over polarisations. The film is free-standing and has that mean ε, and the sunlight is AM1.5G. The sphere is far smaller than the wavelength, and a value for a range is a mean over photon energy. The dip is the lowest clear local minimum from 390 to 750 nm, and its place is only rough.", "The lowest plasmon is taken as the first energy at which ε₁ rises through zero with an ε₂ under 2, or under 5 if that zero is sharp. The strongest peak of energy loss can lie far higher. Over 8 eV ε₁ often grazes zero, so the plasmon can be many eV wide, and another zero could have counted. Its energy hasn't been tested against measurement."], "structure": {"cell": {"a": 3.267, "c": 14.077}, "sites": [["Hf", "2g", 0, 0, 0.3406], ["Hf", "2h", "1/3", "2/3", 0.1624], ["Zn", "1a", 0, 0, 0], ["Ga", "1d", "1/3", "2/3", 0.5], ["C", "2i", "2/3", "1/3", 0.252]], "relaxed_in": "r²SCAN", "starting_structure": "a calculated one from the Open Quantum Materials Database"}, "values": {"unscreened_plasma_energy_of_free_electrons_eV": 4.24, "least_unscreened_plasma_energy_over_polarisations_eV": 1.89, "polarisation_of_plasmon_and_onset": "across c", "lowest_plasmon_eV": 16.38, "interband_onset_eV": null, "reflectance_percent": {"450 nm": 39, "550 nm": 37, "633 nm": 50, "650 nm": 51}, "permittivity_at_633_nm": {"ε1": -0.82, "ε2": 12}, "dip_in_reflectance": {"wavelength_nm": 540, "reflectance_percent": 37}, "interband_ε2": {"0.5 eV": 27, "0.75 eV": 28, "1 eV": 33, "1.25 eV": 26, "1.5 eV": 19, "2 eV": 11, "3 eV": 11, "5 eV": 6.8}, "plasmonic_quality_−ε1/ε2_at_633_nm": 0.07, "colour_CIELAB": {"L*": 70, "a*": 7, "b*": 1, "C*": 7}, "sunlight_absorbed_by_an_opaque_piece_percent": 47, "daylight_through_a_10_nm_film_percent": 39, "width_of_hyperbolic_range_eV": 0.0, "absorption_of_a_small_sphere_in_water_um2_per_um3": {"400 to 700 nm": 18, "700 to 1350 nm": 6.2}, "mean_interband_ε2_from_800_to_2500_nm": 27}, "ground_state": {"method": "r²SCAN", "program": "dft", "energy_above_hull_meV_per_atom": 70, "magnetic_order": "none"}, "notes_on_the_results": {"notes": ["The free electrons' plasma energy is 4.24 eV (5.0 across c and 1.9 along c). The plasmon is given for light polarised across c, where the crystal conducts best. That polarisation's ε₁ first rises through zero at 2.14 eV, but with an ε₂ of 7.8 that is too damped to count as a plasmon. The lowest zero that is sharp, or has little loss, is the plasmon at 16.38 eV.", "Up to 8 eV, the mean ε₂ of the transitions between bands has a local peak of 33 at 1.0 eV. For light polarised across c, the ε₂ of the transitions between bands is already over 1 at 0.3 eV, the lowest energy that is looked at, so no onset is given. A clear window, in which it stays under 1 just above the plasmon, is looked for only where the plasmon lies under 5 eV.", "At 633 nm, by axis, ε is −4.0 + 10i across c and 5.6 + 15i along c. Depending on the polarisation, it reflects 53% across c and 44% along c, a contrast of 9 points.", "Between 0.5 and 5 eV, a small sphere of it in water absorbs with its most prominent peak at 2.08 eV, where its cross-section for each volume is 21 μm² per μm³ and ε is −1.5 + 8.2i for the polarisation that absorbs most. By 5 eV that cross-section has risen further, to 53. The sphere's plasmon needs ε₁ near −3.5 and a small ε₂.", "From 0.46 eV to 2.14 eV, ε₁ is negative for one polarisation and positive for another, and that is the widest of several such stretches. But to count as hyperbolic it has to be larger in size than ε₂ in both, and no such range is 0.05 eV wide. Within that stretch it comes nearest at 0.74 eV, where ε is −19 + 37i across c and 11 + 22i along c."]}, "run_times": {"this_property": ["r²SCAN single point with independent-particle optics (8 atoms, 507 k-points, 130 bands, k·p interpolation between the k-points): 75 s on 4 vCPUs (AMD EPYC)."]}}